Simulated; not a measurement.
{"formula": "V3P2", "space_group": "Pnma", "property": "altermagnetism and spin splitting", "method": {"name": "r²SCAN", "program": "dft", "known_error": "Its classing of a given order agreed with a second analysis for all 137 antiferromagnets in our tests, so it is as sure as the calculated order and structure."}, "notes": ["In the calculated order, spins are opposed in all of the V2–V3 pairs at 2.60 Å and in all of the V1–V1 pairs at 2.81 Å. An element's sites are numbered as they come in the structure. The real crystal's pattern can be another."], "caution": "The crystal's structure or ground state is in some doubt; see the notes after the results.", "values": {"is_altermagnet": false, "largest_spin_moment_within_a_sphere_μB": 0.49}, "structure": {"cell": {"a": 9.188, "b": 3.224, "c": 8.754}, "sites": [["V", "4c", 0.0486, 0.25, 0.1212], ["V", "4c", 0.2092, 0.25, 0.7886], ["V", "4c", 0.3778, 0.25, 0.0741], ["P", "4c", 0.301, 0.25, 0.4936], ["P", "4c", 0.4622, 0.25, 0.8227]], "relaxed_in": "r²SCAN", "starting_structure": "a calculated one from the Alexandria database"}, "ground_state": {"method": "r²SCAN", "program": "dft", "energy_above_hull_meV_per_atom": 39, "magnetic_order": "antiferromagnetic", "kind_of_order_is_decided_in_this_method": false}, "notes_on_the_results": {"notes": ["It isn't an altermagnet, since an inversion takes one spin's atoms to the other's, which makes the two spins' bands the same at every k-point. None of the orders that were searched is one.", "The remaining notes are on the crystal's structure and ground state.", "The crystal lies 39 meV per atom above another structure of this formula, one built by analogy with a form of V₃As₂, in space group P4/m.", "The magnetic order is undecided, since the lowest states are too close to rank with confidence. DFT often gives a metal weak moments that the real one lacks, so this one's may not be real."]}}